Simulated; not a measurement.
{"formula": "La6MgRu2", "space_group": "C2/m", "property": "electric field gradients and quadrupole couplings", "method": {"name": "r²SCAN", "program": "dft", "known_error": "In our tests on 74 crystals, 83 quadrupole couplings of various elements lay typically 10% from the measured ones, and within 25% four times in five, though small ones can be far off."}, "notes": ["The gradients are for atoms at rest. Vzz is the tensor's principal value of largest size. A coupling is the size of eQVzz/h, for the isotope's tabulated quadrupole moment Q (Stone, IAEA, INDC(NDS)-0833, 2021). A site's number counts its element's sites in the structure's order."], "caution": "Some of these results are doubtful; see the notes after them.", "values": {"sites": {"La1": {"Vzz_1e21_V_per_m2": 5.35, "asymmetry": 0.78, "Vzz_axis": "at 13° to its shortest bond (to La)", "isotope": "139La", "quadrupole_coupling_size_MHz": 26.7, "highest_NQR_line_MHz": 5.34}, "La2": {"Vzz_1e21_V_per_m2": -3.96, "asymmetry": 0.77, "Vzz_axis": "at 57° to its shortest bond (to Ru)", "isotope": "139La", "quadrupole_coupling_size_MHz": 19.7, "highest_NQR_line_MHz": 3.96}, "La3": {"Vzz_1e21_V_per_m2": 15.9, "asymmetry": 0.52, "Vzz_axis": "towards a neighbouring Ru", "isotope": "139La", "quadrupole_coupling_size_MHz": 79.3, "highest_NQR_line_MHz": 16.5}, "Mg": {"Vzz_1e21_V_per_m2": -0.97, "asymmetry": 0.57, "isotope": "25Mg", "quadrupole_coupling_size_MHz": 4.65, "highest_NQR_line_MHz": 1.32}, "Ru": {"Vzz_1e21_V_per_m2": 20.2, "asymmetry": 0.05, "isotope": "101Ru", "quadrupole_coupling_size_MHz": 225, "highest_NQR_line_MHz": 67.5}}}, "structure": {"cell": {"a": 10.729, "b": 5.375, "c": 9.436, "beta": 101.67}, "sites": [["La", "4i", 0.0384, 0, 0.3569], ["La", "4i", 0.2979, 0, 0.6608], ["La", "4i", 0.3415, 0, 0.1365], ["Mg", "2a", 0, 0, 0], ["Ru", "4i", 0.3828, 0, 0.3976]], "relaxed_in": "r²SCAN", "starting_structure": "a calculated one from the Alexandria database"}, "ground_state": {"method": "r²SCAN", "program": "dft", "energy_above_hull_meV_per_atom": 29, "magnetic_order": "none"}, "notes_on_the_results": {"notes": ["At Mg and Ru, a coarser mesh of k-points may change the gradient by up to a quarter, or by 0.04 × 10²¹ V/m² where it is small."]}, "run_times": {"this_property": ["r²SCAN single point with electric field gradients, 2 runs (9 atoms): 22 s (720 k-points) and 39 s (1,512 k-points) on 16 vCPUs (AMD EPYC)."]}}